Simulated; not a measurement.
{"formula": "MoGaAl", "space_group": "P-1", "property": "orbital make-up of the electronic states", "method": {"name": "r²SCAN, with Löwdin's projections of the states", "program": "our DFT code", "known_error": "In our tests on 61 crystals, our DFT code and VASP agreed within 0.05 eV on a centre and 1 point on a share nine times in ten, but another choice of orbitals often changes a share by 10 to 60% of itself, and typically moves a centre by 0.1 eV, or by 0.3 for an early metal's d and 0.7 for a metal's p."}, "notes": ["Our DFT code projects the states on free atoms' orbitals, made orthogonal by Löwdin's method, and our own script averages over energy, so counts and shares are approximate.", "A shell's centre is the mean energy of the middle 80% of its filled states, over all its element's atoms, and its marks are the means around their 10% and 90% points. Its count includes its share of the bonds, so a formally empty shell has one too.", "Energies are from the Fermi level, and states are counted down to −17 eV. A shell may have gaps between its marks, so its centre is a mean and needn't be a level. Weight in a distant band can pull a mark far out, and the centre too.", "Densities of states are of both spins, and are converged to about 5%, except beside narrow peaks and in dips. Those at the Fermi level are averaged over about 0.1 eV, so beside a steep edge they take in its tail.", "The rest of the states lies in shells that aren't named, such as most elements' outer s, or in no orbital, as between the atoms. Most metals' empty p shells aren't projected on, so their neighbours' counts and shares take in part of that weight."], "structure": {"cell": {"a": 4.776, "b": 4.905, "c": 4.979, "alpha": 63.91, "beta": 82.37, "gamma": 61.06}, "sites": [["Mo", "2i", 0.2085, 0.3957, 0.2173], ["Ga", "2i", 0.4514, 0.2854, 0.7408], ["Al", "2i", 0.1142, 0.9777, 0.7437]], "relaxed_in": "r²SCAN", "starting_structure": "a calculated one from the Alexandria database"}, "values": {"filled_shells": {"Mo 4d": {"electrons_per_atom": 5.5, "centre_eV": -2.15, "lower_mark_eV": -5.1, "upper_mark_eV": -0.6}, "Ga 4s": {"electrons_per_atom": 1.0, "centre_eV": -6.84, "lower_mark_eV": -9.9, "upper_mark_eV": -2.2}, "Ga 4p": {"electrons_per_atom": 2.1, "centre_eV": -3.75, "lower_mark_eV": -8.0, "upper_mark_eV": -0.9}, "Al 3p": {"electrons_per_atom": 2.0, "centre_eV": -3.74, "lower_mark_eV": -8.5, "upper_mark_eV": -0.9}}, "states_at_the_fermi_level_per_eV_per_atom": 0.22, "mean_states_per_eV_per_atom_in_ranges_from_the_fermi_level": {"−1.5 to 0 eV": 0.64, "−0.3 to 0 eV": 0.29, "0 to 0.3 eV": 0.33, "0 to 1.5 eV": 0.45}, "shares_at_the_fermi_level_percent": {"Mo 4d": 72, "Al 3p": 11, "Ga 4p": 11, "Ga 4s": 2, "the rest": 4}, "states_at_the_fermi_level_per_eV_per_atom_of_its_element": {"Mo 4d": 0.48, "Ga 4s": 0.014, "Ga 4p": 0.072, "Al 3p": 0.072}}, "ground_state": {"method": "r²SCAN", "program": "our DFT code", "energy_above_hull_meV_per_atom": 105, "magnetic_order": "none"}, "notes_on_the_results": {"notes": ["Within 1.5 eV of the Fermi level the density of states, per eV and atom and averaged over about 0.1 eV, is highest (1.00) at the lower end of that range. Within 1.5 eV of the Fermi level it is lowest (0.20) at −0.05 eV."]}, "run_times": {"this_property": ["Our DFT code, r²SCAN single point with density of states (6 atoms, 648 k-points, 4,080-point k-mesh for the density of states): 51 s on 16 vCPUs (Intel Xeon)."]}}